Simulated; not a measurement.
{"formula": "Sr5Ca3Te8", "space_group": "R-3m", "property": "relaxed structure and formation energy", "method": {"name": "r²SCAN+rVV10", "program": "dft", "known_error": "On compounds with a large volume per atom in our tests, it missed measured formation enthalpies by 0.06 eV per atom and volumes by 1.7% on average. Its competing phases and elements may have used any of our builds. Put on one zero, their energies agreed within 0.13 meV per atom in nine of ten, but about one magnetic run in fifty ended in another state."}, "notes": ["A learned potential took the relaxation's first steps, and DFT finished it. No distortion of lower symmetry was looked for, except any that an order of spins or orbitals brings, so the crystal may be unstable against one.", "The values with spin–orbit coupling rest on a further run, with no atom moved. All the others leave it out.", "The hull is built from a list of measured and predicted phases of these elements, in the same method. Most of those were relaxed by a learned potential and then loosely by DFT, which in a few left the potential's cell as it was.", "A label such as Sr1 counts that element's sites, in the structure's order.", "The formation energy is relative to fcc Sr (ferromagnetic in r²SCAN+rVV10, unlike the real metal; the moments lower that metal by about 8 meV per Sr atom), fcc Ca and trigonal Te.", "Our list of phases has no other structure of this formula, so none was compared.", "The gap in r²SCAN+rVV10 is typically 20 to 30% too narrow, by our tests.", "With spin–orbit coupling a gap in r²SCAN+rVV10 is usually too narrow, so it needn't be nearer the real one than the gap without."], "structure": {"cell": {"a": 9.26, "c": 22.692}, "sites": [["Sr", "3a", 0, 0, 0], ["Sr", "3b", 0, 0, 0.5], ["Sr", "9d", 0.5, 0, 0.5], ["Ca", "9e", 0.5, 0, 0], ["Te", "6c", 0, 0, 0.2542], ["Te", "18h", 0.1638, 0.8362, 0.5862]], "relaxed_in": "r²SCAN+rVV10", "before_relaxation": {"source": "a calculated one from the Alexandria database", "space_group": "R-3m", "cell": {"a": 9.336, "c": 22.876}, "sites": [["Sr", "3a", 0, 0, 0], ["Sr", "3b", 0, 0, 0.5], ["Sr", "9d", 0.5, 0, 0.5], ["Ca", "9e", 0.5, 0, 0], ["Te", "6c", 0, 0, 0.2542], ["Te", "18h", 0.1638, 0.8362, 0.5862]]}}, "values": {"formation_energy_eV_per_atom": -1.989, "energy_above_hull_meV_per_atom": 9, "cohesive_energy_eV_per_atom": 4.26, "band_gap_eV": 1.99, "gap_is_direct": true, "least_direct_gap_eV": 1.99, "density_g_per_cm3": 4.67, "volume_Å3_per_atom": 35.11, "magnetic_order": "none", "formation_energy_with_spin_orbit_eV_per_atom": -1.98, "band_gap_with_spin_orbit_eV": 1.72, "least_direct_gap_with_spin_orbit_eV": 1.72, "dimensions_of_bonding": 3, "is_polar": false, "nearest_neighbours_Å": {"Ca–Te": 3.22, "Sr–Te": 3.28}, "neighbours": {"Sr1": "6 Te at 3.28 Å [SrTe₆ octahedron]", "Sr2": "6 Te at 3.28 Å [SrTe₆ octahedron]", "Sr3": "6 Te at 3.33 Å [SrTe₆ octahedron]", "Ca": "6 Te at 3.22 Å [CaTe₆ octahedron]", "Te1": "3 Ca at 3.22 Å and 3 Sr at 3.33 Å", "Te2": "2 Ca at 3.22 Å and 4 Sr (2 at 3.28 and 2 at 3.33 Å)"}, "lowest_mixture_of_other_formulas": [{"formula": "SrTe", "space_group": "Fm-3m", "share_of_atoms": 0.625, "formation_energy_eV_per_atom": -2.04, "structure_is_from": "the Materials Project"}, {"formula": "CaTe", "space_group": "Fm-3m", "share_of_atoms": 0.375, "formation_energy_eV_per_atom": -1.927, "structure_is_from": "the Materials Project"}], "energy_above_that_mixture_meV_per_atom": 9}, "notes_on_the_results": {"notes": ["Through their 6 Te, Sr1 and Sr2 each share edges with 6 Sr and 6 Ca, and corners with 6 Sr (Sr–Te–Sr 177°). Through its 6 Te, Sr3 shares edges with 8 Sr and 4 Ca, and corners with 6 Ca. Through its 6 Te, Ca shares edges with 8 Sr and 4 Ca, and corners with 6 Sr.", "The relaxed crystal is itself among the listed phases, one from Alexandria.", "No moments survive from a start with parallel spins.", "The band gap is direct, at Γ."]}, "run_times": {"relaxation_and_ground_state": ["The learned potential PET-MAD, first guess at the structure, which DFT may not use (16 atoms): 13 s on 4 vCPUs (Intel Xeon).", "r²SCAN+rVV10 single point, 2 runs (16 atoms, 16 k-points): 12 s and 15 s (spin-polarised) on 4 vCPUs (AMD EPYC).", "r²SCAN+rVV10 relaxation, 2 runs (16 atoms): 9 s (16 k-points, 5 steps) and 11 s (4×4×4 k-mesh, 2 steps) on 16 vCPUs (AMD EPYC).", "r²SCAN+rVV10 single point with band energies (16 atoms, 16 k-points, bands at 30 k-points): 15 s on 16 vCPUs (AMD EPYC).", "r²SCAN+rVV10 single point with band energies (16 atoms, 16 k-points, bands at 3 k-points): 11 s on 4 vCPUs (AMD EPYC).", "r²SCAN+rVV10+SOC single point with band energies, 3 runs (16 atoms, 16 k-points): from 22 s to 28 s (both of those: bands at 8 k-points) on 16 vCPUs (AMD EPYC), summing to 76 s.", "Together these used 33 vCPU-minutes."]}}